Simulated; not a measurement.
{"formula": "(NH4)2TiP4O13", "space_group": "P-1", "property": "effective masses", "method": {"name": "r²SCAN+rVV10 without spin–orbit coupling or phonons, as the bare bands' conductivity masses, averaged over each edge's carriers at 300 K", "program": "The DFT code and BoltzTraP2 26.3.1"}, "notes": ["A carrier's mass is the harmonic mean over directions.", "The distance to the next band is the least at one k-point, among the states within 0.1 eV of the edge.", "A density-of-states mass gives the effective density of states at 300 K, and can lie under the conductivity mass where a band isn't parabolic.", "Values are capped at 50 mₑ. A heavier mass is only rough, and the interpolation's noise can make it far too light.", "Coordinates of k are in the reciprocal axes of the conventional cell.", "The remaining notes are on the crystal's structure and ground state.", "In a wide-gap oxide of Ti, V, Nb, Ta, Mo or W, the gap in r²SCAN+rVV10 is typically 0 to 15% below the measured edge of absorption, by our tests."], "caution": "Some of these results are doubtful; see the notes after them.", "structure": {"cell": {"a": 5.052, "b": 7.901, "c": 14.753, "alpha": 83.38, "beta": 83.65, "gamma": 80.92}, "sites": [["N", "2i", 0.1795, 0.2377, 0.4943], ["N", "2i", 0.2392, 0.1659, 0.9658], ["H", "2i", 0.2377, 0.1146, 0.5247], ["H", "2i", 0.2141, 0.2454, 0.9068], ["H", "2i", -0.0134, 0.2851, 0.5201], ["H", "2i", 0.1894, 0.2348, 0.4251], ["H", "2i", 0.2678, 0.0396, 0.9509], ["H", "2i", 0.0646, 0.1855, 0.0093], ["H", "2i", 0.3202, 0.3095, 0.5088], ["H", "2i", 0.4032, 0.1876, 0.9962], ["Ti", "2i", 0.0473, 0.4417, 0.2395], ["P", "2i", 0.1812, 0.8311, 0.212], ["P", "2i", 0.1839, 0.9128, 0.6888], ["P", "2i", 0.3875, 0.7214, 0.8577], ["P", "2i", 0.4762, 0.5961, 0.344], ["O", "2i", 0.0235, 0.2107, 0.2992], ["O", "2i", 0.0237, 0.0996, 0.7046], ["O", "2i", 0.0643, 0.6774, 0.1866], ["O", "2i", 0.2263, 0.5832, 0.8367], ["O", "2i", 0.2218, 0.4661, 0.6647], ["O", "2i", 0.2328, 0.9645, 0.1376], ["O", "2i", 0.2897, 0.8011, 0.9444], ["O", "2i", 0.3254, 0.4589, 0.3147], ["O", "2i", 0.3141, 0.3518, 0.1459], ["O", "2i", 0.3465, 0.9266, 0.6001], ["O", "2i", 0.3617, 0.8699, 0.7727], ["O", "2i", 0.367, 0.6581, 0.4336], ["O", "2i", 0.4429, 0.754, 0.2619]], "relaxed_in": "r²SCAN+rVV10", "starting_structure": "a calculated one from the Materials Project"}, "values": {"electron_mass_mₑ": 27, "electron_masses_by_direction_mₑ": {"along a": 9.2, "at 5° from the normal to the ac plane": "over 50", "normal to the ab plane": "over 50"}, "electron_mass_within_layers_mₑ": 18, "electron_density_of_states_mass_mₑ": 19, "effective_density_of_conduction_states_at_300_K_per_cm3": 2.1e+21, "conduction_bottom_at": "Γ", "distance_to_the_next_conduction_band_eV": 0.0, "hole_mass_mₑ": 28, "hole_masses_by_direction_mₑ": {"at 16° from a": 13, "at 18° from the normal to the ac plane": 36, "at 3° from the normal to the ab plane": "over 50"}, "hole_mass_within_layers_mₑ": 19, "hole_density_of_states_mass_mₑ": 13, "effective_density_of_valence_states_at_300_K_per_cm3": 1.1e+21, "valence_top_at": "zone-boundary point k = (0, 0, 0.5)", "distance_to_the_next_valence_band_eV": 0.0}, "ground_state": {"method": "r²SCAN+rVV10", "program": "dft", "energy_above_hull_meV_per_atom": 0, "magnetic_order": "none"}, "notes_on_the_results": {"notes": ["Electrons, whose edge lies at Γ: 9.21 mₑ along a, 270 at 5° from the normal to the ac plane and 1700 normal to the ab plane, with a harmonic mean of 26.6. Within the layers the mass runs from 9.21 mₑ along a to 270 at 6° from the normal to the ac plane, with a harmonic mean of 17.8, or 15.6 with the heavier counted as 50. Their density-of-states mass, with all bands and valleys, is 19.0 mₑ. At the edge's own wavevector, the next band lies 0.01 eV higher. Among the states within 0.1 eV of the edge, that vertical distance falls to zero.", "The valence band comes within 0.02 eV of its top at Γ too.", "Holes, whose edge lies at the zone-boundary point k = (0, 0, 0.5): 13.2 mₑ at 16° from a, 35.5 at 18° from the normal to the ac plane and 440 at 3° from the normal to the ab plane, with a harmonic mean of 28.2. Within the layers the mass runs from 13.2 mₑ at 16° from a to 35.6 at 17° from the normal to the ac plane, with a harmonic mean of 19.2. Their band comes within 0.02 eV of that edge at Γ, where the gap counts as direct. Their density-of-states mass, with all bands and valleys, is 12.7 mₑ. At the edge's own wavevector, the next band lies 0.04 eV lower. Among the states within 0.1 eV of the edge, that vertical distance falls to zero."], "on_the_method": {"known_error": "We have no test on bands as narrow as its electrons' and holes', whose masses depend strongly on the functional, and whose real carriers often hop as small polarons."}}, "run_times": {"this_property": ["r²SCAN+rVV10 single point with band energies, 5 runs (56 atoms, 20 k-points): from 11 s (bands at 1 k-point) to 1.8 min (bands at 320 k-points) on 16 vCPUs (AMD EPYC), summing to 4.5 min.", "BoltzTraP2, band interpolation and Boltzmann transport (56 atoms, 17 bands, 117 irreducible k-points): 5 s on 4 vCPUs (AMD EPYC).", "Together these used 72 vCPU-minutes."]}}